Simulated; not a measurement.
{"formula": "Na(NH3)I", "space_group": "P2_1/m", "property": "spin–orbit splittings at the band edges", "method": {"name": "r²SCAN with spin–orbit coupling", "program": "dft", "known_error": "In our tests on 11 semiconductors with no atom heavier than tellurium, r²SCAN's split-off energies were typically 5% under the measured ones (in Carrier and Wei, arXiv:cond-mat/0403409), while its gaps are usually too narrow, and its spin splittings have had only one test against measurement (Sakano et al., arXiv:1205.3005)."}, "notes": ["The bands, and so the gap, were made self-consistent with spin–orbit coupling, with no atom moved.", "The crystal has an inversion, which with time reversal keeps every level twofold, so no band's spins are split.", "The remaining notes are on the crystal's structure and ground state.", "The gap in r²SCAN+rVV10 is typically 20 to 30% too narrow, by our tests.", "With spin–orbit coupling a gap in r²SCAN+rVV10 is usually too narrow, so it needn't be nearer the real one than the gap without."], "values": {"r²SCAN_gap_without_the_coupling_eV": 4.14, "r²SCAN_gap_with_the_coupling_eV": 3.96, "valence_top_at": "Γ", "conduction_bottom_at": "Γ", "valence_spin_splitting_meV": 0, "valence_spin_splitting_coefficient_α_eV_Å": 0, "conduction_spin_splitting_meV": 0, "conduction_spin_splitting_coefficient_α_eV_Å": 0}, "structure": {"cell": {"a": 4.645, "b": 6.076, "c": 7.353, "beta": 102.75}, "sites": [["Na", "2e", 0.222, 0.25, 0.095], ["N", "2e", 0.9739, 0.25, 0.3468], ["H", "2e", 0.1221, 0.25, 0.4717], ["H", "4f", 0.1566, 0.6159, 0.6508], ["I", "2e", 0.6109, 0.25, 0.797]], "relaxed_in": "r²SCAN+rVV10", "starting_structure": "a calculated one, made by putting other elements into a structure from the Materials Project or the Crystallography Open Database and relaxing it with the learned potential PET-OMat"}, "ground_state": {"method": "r²SCAN+rVV10", "program": "dft", "energy_above_hull_meV_per_atom": 7, "magnetic_order": "none"}, "notes_on_the_results": {"notes": ["Without the coupling, neither edge is a threefold level that lies clear of the other bands, so no split-off energy is given."]}, "run_times": {"this_property": ["r²SCAN single point, 2 runs (12 atoms): 7 s (54 k-points) and 16 s (168 k-points) on 4 vCPUs (Intel Xeon).", "r²SCAN single point with band energies (12 atoms, 54 k-points, bands at 120 k-points): 11 s on 16 vCPUs (Intel Xeon).", "r²SCAN single point with band energies (12 atoms, 54 k-points, bands at 5 k-points): 6 s on 4 vCPUs (Intel Xeon).", "r²SCAN+SOC single point with band energies (12 atoms, 54 k-points, with a search for the band edges over many further k-points): 11 s on 16 vCPUs (Intel Xeon).", "Together these used 7.8 vCPU-minutes."]}}